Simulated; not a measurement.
{"formula": "CrRu3Ir12", "space_group": "P4/mmm", "property": "band gap", "method": {"name": "HSE06, without phonons or spin–orbit coupling", "program": "dft", "known_error": "In our tests HSE06 closed several narrow gaps, of up to 0.3 eV, and an optical one of 0.75 eV. A zero can also be false where the real crystal has a lower symmetry."}, "notes": ["The remaining notes are on the crystal's structure and ground state.", "r²SCAN puts the magnetic metals Cr, Fe and Co too low in energy beside many of their compounds, so one that has been made can seem unstable, most of all where that element is among its competing phases.", "r²SCAN can give a metal moments that are too large, or that the real one lacks, and can choose the wrong order."], "values": {"band_gap_eV": 0.0}, "structure": {"cell": {"a": 3.822, "c": 15.306}, "sites": [["Cr", "1a", 0, 0, 0], ["Ru", "1b", 0, 0, 0.5], ["Ru", "2g", 0, 0, 0.2495], ["Ir", "1c", 0.5, 0.5, 0], ["Ir", "1d", 0.5, 0.5, 0.5], ["Ir", "2h", 0.5, 0.5, 0.2498], ["Ir", "4i", 0, 0.5, 0.1248], ["Ir", "4i", 0, 0.5, 0.3747]], "relaxed_in": "r²SCAN", "starting_structure": "a calculated one from the Alexandria database"}, "ground_state": {"method": "r²SCAN", "program": "dft", "energy_above_hull_meV_per_atom": 8, "band_gap_eV": 0.0, "band_gap_with_spin_orbit_eV": 0.0, "magnetic_order": "ferromagnetic"}, "notes_on_the_results": {"notes": ["Neither spin has a gap at the Fermi level in HSE06."]}, "run_times": {"this_property": ["HSE06 single point with band energies (16 atoms, 98 k-points, bands at 11 k-points, spin-polarised): 4.0 min on 16 vCPUs (AMD EPYC).", "HSE06 single point (16 atoms, 98 k-points, spin-polarised): 63 s on 16 vCPUs (AMD EPYC).", "Together these used 82 vCPU-minutes."]}}